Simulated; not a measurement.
{"formula": "Pb2(VO)3(SeO3)5", "space_group": "Pnma", "property": "the band gap in LAK, TASK, mTASK or HLE17, semilocal stand-ins for a hybrid", "method": {"name": "a meta-GGA made for gaps, starting from the crystal as relaxed in r²SCAN+U (U = 1 eV on V)", "program": "VASP 6.6.1", "settings": {"functional": "TASK"}, "run_in": "TASK", "in_general": "Each meta-GGA is self-consistent on the ground state's structure and magnetic order, without spin–orbit coupling. Against measured gaps, our mean signed errors for s–p semiconductors and for insulators over 4.5 eV were: TASK +0.1 and −0.5 eV, mTASK +0.4 and +0.5, LAK −0.2 and −2.4, HLE17 −0.3 and −1.7, and r²SCAN −0.6 and −2.5. All were low for oxides with empty d shells, and TASK averaged −0.7 in oxides and fluorides. VASP gives the levels, and our own scripts find the band edges. Any check in GPAW calls Libxc through a wrapper of our own for LAK and HLE17, and makes some of its PAW files afresh.", "caveats": ["With Tl, Pb or Bi, TASK's gaps lay 0.9 eV over the measured ones on average in our 15 tests, partly for want of spin–orbit coupling."]}, "notes": ["With Tl, Pb or Bi, TASK's gaps lay 0.9 eV over the measured ones on average in our 15 tests, partly for want of spin–orbit coupling."], "structure": {"cell": {"a": 17.003, "b": 10.741, "c": 9.064}, "sites": [["Pb", "4c", 0.1908, 0.25, 0.1215], ["Pb", "4c", 0.2824, 0.25, 0.6416], ["V", "4c", 0.4776, 0.25, 0.5206], ["V", "8d", 0.1575, 0.5068, 0.4697], ["Se", "4c", 0.0616, 0.25, 0.601], ["Se", "8d", 0.0462, 0.0195, 0.1831], ["Se", "8d", 0.1862, 0.5205, 0.824], ["O", "4c", 0.04, 0.25, 0.7796], ["O", "4c", 0.4292, 0.25, 0.3681], ["O", "8d", 0.0573, 0.1159, 0.0324], ["O", "8d", 0.085, 0.6012, 0.4588], ["O", "8d", 0.0901, 0.6127, 0.1169], ["O", "8d", 0.1211, 0.0855, 0.2825], ["O", "8d", 0.1298, 0.1299, 0.603], ["O", "8d", 0.215, 0.5656, 0.649], ["O", "8d", 0.2423, 0.6227, 0.919], ["O", "8d", 0.2492, 0.6014, 0.3612]], "relaxed_in": "r²SCAN+U (U = 1 eV on V)", "starting_structure": "a measured one from the Crystallography Open Database"}, "values": {"band_gap_in_TASK_in_eV": 1.69, "excess_of_the_least_direct_gap_over_the_band_gap_in_TASK_in_eV": 0}, "notes_on_the_results": {"notes": ["Band gap in TASK, by VASP, on the structure and in the magnetic order that r²SCAN+U gave: 1.69 eV, direct, at Γ. It has no U, but was started by a run in r²SCAN with one, in the ground state's filling of the d orbitals, and kept that filling.", "Band gap in r²SCAN+U itself, by our DFT code in the ground state: 2.36 eV, direct, at Γ.", "Moments within atomic spheres in TASK: V 0.79 μB (r²SCAN+U has 0.72), O 0.00 to 0.19 μB (r²SCAN+U has 0.00 to 0.13)."]}, "run_times": {"this_calculation": ["VASP, TASK ground state and band-edge search, including its r²SCAN+U start, unfinished (112 atoms, 8 k-points, spin-polarised): 7.1 h on 60 vCPUs (AMD EPYC).", "VASP, TASK ground state and band-edge search, including its r²SCAN+U start (112 atoms, 8 k-points, spin-polarised): 11 h on 60 vCPUs (AMD EPYC).", "Together these used 1115 vCPU-hours."]}}